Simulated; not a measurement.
{"formula": "Mn3ZnC", "space_group": "Pm-3m", "property": "Raman spectrum", "method": {"name": "harmonic modes at Γ, from force constants by displacements in r²SCAN", "program": "The DFT code, with our own scripts for the modes and their symmetries", "known_error": "In our tests on 8 metals, half of 23 measured Raman lines were met within 2.1%, but three were 13 to 15% off."}, "notes": ["Scattering by magnons is left out.", "The k-points can move a metal's low modes far: in our tests a denser mesh raised one by half in one metal, and made a large imaginary one real in another.", "The remaining notes are on the crystal's structure and ground state.", "A non-collinear magnetic order, of which none was calculated, may be lower.", "r²SCAN can give a metal moments that are too large, or that the real one lacks, and can choose the wrong order.", "r²SCAN's large moments on Mn made several metals' volumes over 5% too large in our tests."], "caution": "The crystal's structure or ground state is in some doubt; see the notes after the results.", "structure": {"cell": {"a": 3.97}, "sites": [["Mn", "3c", 0, 0.5, 0.5], ["Zn", "1a", 0, 0, 0], ["C", "1b", 0.5, 0.5, 0.5]], "relaxed_in": "r²SCAN", "starting_structure": "a calculated one from the Materials Project"}, "values": {"lines_allowed_by_symmetry": 0, "strongest_line_cm-1": null, "strongest_line_percent_of_area": null, "strongest_line_efficiency_1e-9_per_cm_per_sr": 0, "total_efficiency_1e-9_per_cm_per_sr": 0, "lines": [], "optical_modes_by_where_symmetry_allows_them": {"infrared": "3T1u", "neither Raman nor infrared": "T2u"}}, "ground_state": {"method": "r²SCAN", "program": "dft", "energy_above_hull_meV_per_atom": 0, "magnetic_order": "ferromagnetic", "kind_of_order_is_decided_in_this_method": false}, "notes_on_the_results": {"notes": ["There is no first-order Raman line. Weaker scattering by pairs of phonons isn't calculated.", "A separate calculation of its harmonic spectrum, by frozen waves, found no imaginary mode at its own wavevectors.", "The remaining notes are on the crystal's structure and ground state.", "The magnetic order is undecided, since the lowest states are too close to rank with confidence."]}, "run_times": {"this_property": ["r²SCAN finite-difference Γ-point phonons with their ground state (5 atoms, 1,372 k-points, spin-polarised): 55 s on 16 vCPUs (AMD EPYC)."]}}